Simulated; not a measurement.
{"formula": "Ba3Pt4In2", "space_group": "C2/m", "property": "optical response and colour of a metal", "method": {"name": "r²SCAN", "program": "dft", "known_error": "In our tests on 21 metals, its reflectance near 633 nm missed the measured one by 4 percentage points in the median, but by 19 to 28 in copper, TiN and AuAl₂, and in an earlier test by 38 in VN."}, "notes": ["The spectrum is that of independent particles, without local fields or spin–orbit coupling. The free electrons' damping isn't calculated, but taken as 0.1 eV. The transitions between bands are smeared by 0.1 eV, and their lifetimes, which would smooth peaks and dips, are left out.", "A reflectance is a flat surface's at normal incidence, and the colour is that of its mirror reflection in daylight. They and ε are means over polarisations. The film is free-standing and has that mean ε, and the sunlight is AM1.5G. The sphere is far smaller than the wavelength, and a value for a range is a mean over photon energy.", "The lowest plasmon is taken as the first energy at which ε₁ rises through zero with an ε₂ under 2, or under 5 if that zero is sharp. The strongest peak of energy loss can lie far higher. Over 8 eV ε₁ often grazes zero, so the plasmon can be many eV wide, and another zero could have counted. Its energy hasn't been tested against measurement."], "structure": {"cell": {"a": 12.278, "b": 4.534, "c": 9.229, "beta": 110.67}, "sites": [["Ba", "2a", 0, 0, 0], ["Ba", "4i", 0.3754, 0, 0.2903], ["Pt", "4i", 0.0901, 0, 0.4376], ["Pt", "4i", 0.2834, 0, 0.926], ["In", "4i", 0.3219, 0, 0.6524]], "relaxed_in": "r²SCAN", "starting_structure": "a calculated one from the Alexandria database"}, "values": {"unscreened_plasma_energy_of_free_electrons_eV": 3.11, "least_unscreened_plasma_energy_over_polarisations_eV": 2.3, "polarisation_of_plasmon_and_onset": "in the direction in which the crystal conducts best", "lowest_plasmon_eV": 9.71, "interband_onset_eV": null, "reflectance_percent": {"450 nm": 45, "550 nm": 43, "633 nm": 45, "650 nm": 45}, "permittivity_at_633_nm": {"ε1": 1.5, "ε2": 13}, "interband_ε2": {"0.5 eV": 53, "0.75 eV": 38, "1 eV": 24, "1.25 eV": 18, "1.5 eV": 16, "2 eV": 13, "3 eV": 12, "5 eV": 4.8}, "colour_CIELAB": {"L*": 72, "a*": 1, "b*": -1, "C*": 2}, "sunlight_absorbed_by_an_opaque_piece_percent": 48, "daylight_through_a_10_nm_film_percent": 34, "width_of_hyperbolic_range_eV": 0.0, "absorption_of_a_small_sphere_in_water_um2_per_um3": {"400 to 700 nm": 18, "700 to 1350 nm": 7.7}, "mean_interband_ε2_from_800_to_2500_nm": 28}, "ground_state": {"method": "r²SCAN", "program": "dft", "energy_above_hull_meV_per_atom": 55, "magnetic_order": "none"}, "notes_on_the_results": {"notes": ["The free electrons' plasma energy is 3.11 eV (3.7 at 35° from c, 3.2 along b and 2.3 at 55° from a). The plasmon is given for light polarised in the direction in which the crystal conducts best. That polarisation's ε₁ first rises through zero at 5.91 eV, but with an ε₂ of 2.6 that is too damped to count as a plasmon. With such a loss a zero counts only if its width is under a fifth of its energy, and this one's width is 2.99 eV. The lowest zero that is sharp, or has little loss, is the plasmon at 9.71 eV.", "For light polarised in the direction in which the crystal conducts best, the ε₂ of the transitions between bands is already over 1 at 0.3 eV, the lowest energy that is looked at, so no onset is given. A clear window, in which it stays under 1 just above the plasmon, is looked for only where the plasmon lies under 5 eV.", "At 633 nm, by axis, ε is −2.5 + 15i at 24° from a, 1.5 + 14i along b and 5.6 + 11i at 44° from c. Depending on the polarisation, the reflectance runs from 38 to 52%, a contrast of 14 points.", "The absorption of a small sphere of it in water has no strong, clear peak between 0.5 and 5 eV, but rises to 100 μm² per μm³ by 5 eV. The sphere's plasmon needs ε₁ near −3.5 and a small ε₂.", "From 0.57 eV to 3.91 eV, ε₁ is negative for one polarisation and positive for another, and that is the widest of several such stretches. But to count as hyperbolic it has to be larger in size than ε₂ in both, and no such range is 0.05 eV wide. Within that stretch it comes nearest at 1.20 eV, where ε is −7.4 + 18i along b and 6.3 + 15i at 46° from a."]}, "run_times": {"this_property": ["r²SCAN single point with independent-particle optics (9 atoms, 240 k-points, 120-point k-mesh for the optics, 167 bands, k·p interpolation between the k-points): 2.9 min on 4 vCPUs (AMD EPYC)."]}}